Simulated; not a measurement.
{"formula": "Pd8Al2Te", "space_group": "C2/m", "property": "Bader charges", "method": {"name": "r²SCAN, with Bader's analysis of the density", "program": "our DFT code", "known_error": "In our tests on over 100 crystals, our DFT code's and VASP's mean charges of an element differed by 0.01 e in the median, and by about 0.3 e at most, in perchlorates, where our DFT code's match a calculation with all the electrons."}, "notes": ["Sites are numbered by element in the order of the structure's list, and are given only where an element's atoms differ by 0.05 e or more.", "A Bader charge is not an oxidation state: in a salt it's usually smaller, and in an alloy it also counts how the atoms share the space.", "Our own script averages the atoms' charges, and gives any maximum of the density on a bond between two like atoms of a non-metal or metalloid to those atoms.", "Electrons between the atoms, as in an electride, count as an atom's unless the density has a maximum there.", "The values leave out spin–orbit coupling."], "values": {"mean_charges_e": {"Pd": -0.53, "Al": 1.97, "Te": 0.29}, "charges_of_unlike_sites_e": {"Pd1": -0.45, "Pd2": -0.65, "Pd3": -0.66, "Pd4": -0.36}, "mean_basin_volumes_Å3": {"Pd": 17.7, "Al": 5.6, "Te": 19.7}}, "structure": {"cell": {"a": 14.805, "b": 4.024, "c": 6.131, "beta": 108.96}, "sites": [["Pd", "4i", 0.0972, 0, 0.4676], ["Pd", "4i", 0.172, 0, 0.9478], ["Pd", "4i", 0.3036, 0, 0.7065], ["Pd", "4i", 0.4674, 0, 0.2547], ["Al", "4i", 0.3088, 0, 0.3105], ["Te", "2a", 0, 0, 0]], "relaxed_in": "r²SCAN", "starting_structure": "a calculated one from the Alexandria database"}, "ground_state": {"method": "r²SCAN", "program": "our DFT code", "energy_above_hull_meV_per_atom": 18, "magnetic_order": "none"}, "run_times": {"this_property": ["Our DFT code, r²SCAN single point with Bader charges (11 atoms, 560 k-points): 25 s on 16 vCPUs (AMD EPYC)."]}}